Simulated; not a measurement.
{"property": "XPS core-level shifts at a defect", "host": "rutile GeO₂", "formula": "GeO2", "space_group": "P4_2/mnm", "defect": "As on a site of Ge next to F on a site of O", "symbol": "As_Ge–F_O(0)", "charge": 0, "series": ["Core-level shifts of F in rutile GeO₂", "Core-level shifts of As in rutile GeO₂", "Core-level shifts of the host's atoms around a guest on a site of Ge next to F on a site of O in rutile GeO₂"], "method": "Every value is calculated by DFT, and not measured, in the plane-wave PAW program VASP 6.6.1. The cell has 144 sites, on a lattice from r²SCAN in our DFT code, with one mean-value k-point, a cutoff of 410 eV, a finer grid for the density than usual and the PAW files As_GW, F, Ge_d_GW and O. The start is the lowest state of this charge in an earlier search of many sites, shapes and spins, in r²SCAN and HSE06. Its relaxation is in the meta-GGA r²SCAN, as a closed shell. That state's bonds, charges and core levels are used to choose at most three atoms, within 5.5 Å of the defect. On that structure, r²SCAN, the screened hybrid HSE06 and the GGA PBEsol give each one's binding energy as the difference of two total energies (ΔSCF), without and with a whole core hole. Its electron leaves the cell, the valence electrons relax, and the atoms and the other core electrons are held. The hole has no spin, and there is no spin–orbit coupling. Such an energy holds a constant of the PAW file, so only its shift is given, from a reference in the same supercell. Our own code aligns each cell with the perfect one by its far atoms' core levels, and takes out the potential of a charged defect's images, as Kumagai and Oba's point charges (Phys. Rev. B 89, 195205) in the crystal's calculated static permittivity. Bader charges are from critic2, with the smooth valence density summed in the whole density's basins, so they can differ from all-electron ones. The warm-ups start from neutral atoms' density, which in a charged cell draws a harmless warning from VASP's mixer (BRMIX).", "definitions": "A positive shift is to a higher binding energy. It's that between two peaks of one sample, with one Fermi level, in the limit of few defects. A defect that moves the Fermi level also moves all the peaks together, which isn't counted. A charged defect's own potential is counted, with no screening by free carriers or by a nearby defect of the other sign. The initial-state part is from the Kohn–Sham core level in the ground state, and the screening part is the rest, which is negative where the electrons screen the hole better than at the reference. The final state is the one that an SCF with a closed shell reached, and there are no satellites, widths or intensities. Few atoms lie beside a dilute defect, so a shift doesn't show that its peak could be seen. A small v is a vacancy.", "lab_check": "This method missed its lab check, whose mark was a mean miss of 25%. On 36 shifts of a host's atom with one or two known bonds changed, r²SCAN's mean miss was 0.63 eV, or 56% of the measured shifts' mean size (59% in HSE06 and 52% in PBEsol). Of the 34 that were measured at 0.3 eV or more, it gave 33 the right sign and 1 almost no shift, but it gave the smaller shift of Si–H in silicon the wrong sign. All are lines of O, C, Si, Ge or As, so no metal's line was checked, and none was measured at a lone defect in a bulk crystal. They are of the same bond at a surface, at an interface or in a film, where its strain, screening and charge differ. Our shift was too large in 13 of the 14 where our defect was charged (mostly O–H), and too small in 15 of the 22 where it was neutral. On 6 shifts between two forms of a guest, mostly in heavily doped or implanted samples, r²SCAN's mean miss was 2.55 eV (89%), with every sign right. Most of that miss is from two shifts in SiO₂ between forms of opposite charge, which it made about 2.5 times too large.", "known_error": "In our tests in r²SCAN, a cell about twice as large moved 35 shifts at 16 charged defects by a mean 0.02 eV (1.5% of their mean size) and at most 0.08, and 12 shifts at 6 neutral ones by a mean 0.04 eV (6%) and at most 0.15, at a deep defect in silicon. A cutoff of 600 eV with harder PAW files for the light elements moved 20 shifts by a mean 0.01 eV (0.7%). Like atoms' core levels in the perfect cells differ by up to 0.04 eV, and mostly by under 0.01, so a shift of under 0.1 eV means little. Searching 61 defects again, with three times the random moves, found a lower state at 7 of their 183 stable charges (4%).", "notes": ["This PAW file for As freezes the shallow 3d shell that holds the hole, which can put its shifts off, above all beside O or F. "], "lines": [{"line": "F 1s", "atom": "F1", "which": "the defect's own F", "neighbours_in_r²SCAN": "2 Ge at 1.90 to 1.94 Å, 1 As at 2.31 Å and 2 O at 2.44 to 2.45 Å", "Bader_charge_in_r²SCAN_e": -0.78, "against": "the line of F_O(+1) in the same crystal", "shift_eV": {"r²SCAN": -1.09, "HSE06": -1.11, "PBEsol": -0.94}, "agreement_between_methods": "The three methods agree on the sign. They span 0.17 eV, or 16% of their mean size.", "parts_in_r²SCAN_eV": {"initial_state": -1.14, "screening": 0.05}, "alignment_and_images_included_in_r²SCAN_eV": -0.22, "reference_sites_in_r²SCAN": [{"neighbours": "3 Ge at 2.01 to 2.07 Å and 1 O at 2.40 Å", "Bader_charge_e": -0.77}]}, {"line": "As 3d", "atom": "As2", "which": "the defect's own As", "neighbours_in_r²SCAN": "5 O at 1.85 to 2.12 Å and 1 F at 2.31 Å", "Bader_charge_in_r²SCAN_e": 1.92, "against": "the line of As_Ge(+1) in the same crystal", "shift_eV": {"r²SCAN": -2.28, "HSE06": -2.21, "PBEsol": -2.05}, "agreement_between_methods": "The three methods agree on the sign. They span 0.23 eV, or 11% of their mean size.", "parts_in_r²SCAN_eV": {"initial_state": -2.74, "screening": 0.46}, "alignment_and_images_included_in_r²SCAN_eV": -0.25, "reference_sites_in_r²SCAN": [{"neighbours": "6 O at 1.83 to 1.86 Å", "Bader_charge_e": 2.79}]}, {"line": "Ge 2p", "atom": "Ge5", "which": "the Ge whose bonds the defect changes most, or one of several such, which is on or near a site of its own, 1.9 Å from the nearest part of the defect", "neighbours_in_r²SCAN": "5 O at 1.82 to 1.87 Å and 1 F at 1.94 Å", "Bader_charge_in_r²SCAN_e": 2.6, "against": "the line of Ge in the perfect crystal", "shift_eV": {"r²SCAN": 0.33, "HSE06": 0.34, "PBEsol": 0.32}, "agreement_between_methods": "The three methods agree on the sign. They span 0.02 eV, or 6% of their mean size.", "parts_in_r²SCAN_eV": {"initial_state": 0.31, "screening": 0.02}, "alignment_and_images_included_in_r²SCAN_eV": 0.05, "reference_sites_in_r²SCAN": [{"neighbours": "6 O at 1.88 to 1.91 Å", "Bader_charge_e": 2.58}]}], "structure_in_r²SCAN": {"shape": "One F lies 0.38 Å from a 3-fold site of O, with 2 Ge at 1.90 to 1.94 Å, 1 As at 2.31 Å and 2 O at 2.44 to 2.45 Å. One As lies on a 6-fold site of Ge, with 5 O at 1.85 to 2.12 Å and 1 F at 2.31 Å. Those two atoms are 2.31 Å apart.", "largest_force_eV_per_Å": 0.02, "triplet_above_the_closed_shell_at_this_structure_and_k_point_eV": 2.17, "nearest_and_most_shifted_atoms": {"columns": "atom, x, y and z (Å from the defect's middle), Bader charge (e), and initial-state shift (eV; As 3d, F 1s, Ge 2p and O 1s) from its own site in the perfect crystal, or for one of the defect's own atoms from its reference", "rows": ["F1 -0.471 0.471 0.946 -0.78 -1.14", "As2 0.471 -0.471 -0.946 +1.92 -2.74", "O3 1.336 -1.336 -2.330 -1.25 +0.36", "Ge4 0.582 -0.582 2.122 +2.61 +0.13", "Ge5 -1.822 1.821 0.620 +2.60 +0.31", "O6 -0.397 0.397 -2.448 -1.27 -0.21", "O7 1.937 0.910 -0.866 -1.26 -0.28", "O8 -0.910 -1.937 -0.866 -1.26 -0.28", "O9 1.393 -1.393 0.720 -1.26 -0.49", "O10 -0.897 2.615 2.041 -1.29 +0.05", "O11 -2.615 0.897 2.041 -1.29 +0.05", "O12 -0.340 0.340 3.490 -1.29 -0.01", "O13 1.839 0.848 2.033 -1.29 +0.02", "O14 -0.848 -1.839 2.033 -1.29 +0.02", "O15 -0.834 2.520 -0.811 -1.28 +0.24", "O16 -2.520 0.834 -0.811 -1.28 +0.24", "O17 -3.105 3.105 0.592 -1.30 +0.34"]}, "references": {"As_Ge(+1)": "One As lies on a 6-fold site of Ge, with 6 O at 1.83 to 1.86 Å.", "F_O(+1)": "One F lies on a 3-fold site of O, with 3 Ge at 2.01 to 2.07 Å and 1 O at 2.40 Å."}, "primitive_cell_Å": ["0.0000 0.0000 2.8701", "4.4116 0.0000 0.0000", "0.0000 4.4116 0.0000"], "supercell_matrix": [[3, 0, 2], [-3, 2, 0], [-3, 0, 2]], "nearest_image_Å": 12.3}, "run_times": ["r²SCAN relaxation in VASP, with core levels and a triplet's single point, 3 runs (144 atoms): 639 to 1,275 s each on 16 vCPUs (AMD EPYC, Intel Xeon).", "r²SCAN relaxation of the perfect cell in VASP, with core levels (144 atoms): 446 s on 16 vCPUs (AMD EPYC).", "r²SCAN single point in VASP, and its Bader charges in critic2, 4 runs (144 atoms): 398 to 536 s each on 16 vCPUs (AMD EPYC, Intel Xeon).", "r²SCAN single points without a core hole and with each, in VASP, from a semilocal warm-up, 5 runs (144 atoms): 334 to 1,420 s each on 16 vCPUs (AMD EPYC, Intel Xeon).", "HSE06 single point without a core hole, in VASP, from a semilocal warm-up, 4 runs (144 atoms): 1,291 to 1,718 s each on 16 vCPUs (AMD EPYC, Intel Xeon).", "HSE06 single point with a core hole, in VASP, from a semilocal warm-up, 7 runs (144 atoms): 765 to 1,458 s each on 16 vCPUs (AMD EPYC, Intel Xeon).", "PBEsol single points without a core hole and with each, in VASP, from a semilocal warm-up, 5 runs (144 atoms): 212 to 674 s each on 16 vCPUs (AMD EPYC).", "PBEsol single point without a core hole, in VASP, from a semilocal warm-up (144 atoms): 263 s on 16 vCPUs (AMD EPYC)."]}